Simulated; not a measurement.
{"formula": "MgB12C2", "space_group": "Imma", "property": "elastic stiffness", "method": {"name": "r²SCAN, from the stresses under strains of about 1% with the atoms relaxed, at 0 K", "program": "dft", "known_error": "In our tests of r²SCAN on semiconductors and insulators without moments, the bulk modulus was typically 6% from the measured one (167 crystals), and the shear modulus 4%, mostly too high (57)."}, "notes": ["The constants are the independent ones, in Voigt's notation, with x along a and y in the plane of a and b.", "The first three moduli are a polycrystal's, as Hill's means of Reuss's and Voigt's bounds, and they give the sound speeds and the Debye temperature. The hydrostatic bulk modulus is a single crystal's, in the limit of zero pressure. The minimum conductivity is Cahill's estimate of what vibrations alone would carry in the same solid fully disordered, at high temperature, and isn't the crystal's.", "An elastically stable crystal can still have unstable vibrations.", "The remaining notes are on the crystal's structure and ground state.", "The gap in r²SCAN is typically 20 to 30% too narrow, by our tests."], "structure": {"cell": {"a": 5.603, "b": 9.802, "c": 7.915}, "sites": [["Mg", "4e", 0, 0.25, 0.1379], ["B", "8h", 0, 0.0936, 0.6814], ["B", "8h", 0, 0.1671, 0.4794], ["B", "16j", 0.1615, 0.064, 0.3396], ["B", "16j", 0.2396, 0.085, 0.948], ["C", "8h", 0, 0.1619, 0.871]], "relaxed_in": "r²SCAN", "starting_structure": "a calculated one from the Materials Project"}, "values": {"bulk_modulus_GPa": 234, "shear_modulus_GPa": 227, "young_modulus_GPa": 514, "poisson_ratio": 0.13, "elastically_stable": true, "elastic_constants_GPa": {"C11": 551, "C12": 33.1, "C13": 115, "C22": 569, "C23": 59.2, "C33": 581, "C44": 179, "C55": 291, "C66": 187}, "density_g_per_cm3": 2.72, "hydrostatic_bulk_modulus_GPa": 234, "bulk_modulus_bounds_GPa": [234, 235], "shear_modulus_bounds_GPa": [222, 231], "universal_anisotropy_index": 0.2, "bulk_over_shear_modulus": 1.03, "young_moduli_along_x_y_z_GPa": [528, 562, 552], "linear_compressibilities_along_x_y_z_per_TPa": [1.46, 1.54, 1.28], "longitudinal_sound_speed_km_per_s": 14.0, "transverse_sound_speed_km_per_s": 9.13, "mean_sound_speed_km_per_s": 10.0, "debye_temperature_K": 1540, "minimum_lattice_thermal_conductivity_W_per_m_K": 4.8}, "ground_state": {"method": "r²SCAN", "program": "dft", "energy_above_hull_meV_per_atom": 0, "magnetic_order": "none"}, "run_times": {"this_property": ["r²SCAN relaxation in a fixed cell for the elastic constants, 7 runs (30 atoms, 75 k-points): from 13 s (5 steps) to 40 s (7 steps) on 16 vCPUs, summing to 2.5 min."]}}